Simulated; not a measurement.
{"formula": "Ca2PtO4", "space_group": "Pbam", "property": "Seebeck coefficient against doping and temperature", "of": {"carriers": "holes"}, "method": {"name": "Boltzmann equation at a constant relaxation time, on r²SCAN's bands with spin–orbit coupling", "program": "The DFT code and BoltzTraP2 26.3.1", "known_error": "In our only tests with gaps over 1 eV in r²SCAN, on three oxides and TiCoSb, whose gaps reach 2.2 eV, it fell short of all 14 measured coefficients, typically by a third. Our checks add no k-points between the lines that a note describes, so a value can occasionally be off by several times what they show, above all where many bands cross near an edge, as in a supercell."}, "notes": ["Each mass is that of one parabolic band with as many holes and the same conductivity or Seebeck coefficient.", "The values without an axis are for grains of all orientations side by side.", "While one sign of carrier conducts, the coefficient depends on how the relaxation time changes with energy, and not on its length. The second set of values has scattering in proportion to the density of states, which in doped crystals missed measurements by more, nearly always falling short, and sometimes had the wrong sign.", "Doping only moves the Fermi level in the static crystal's bands, which is crude at 10²¹ per cm³. Phonon drag and polarons are left out, and whether the crystal can be so doped or so heated isn't calculated.", "The remaining notes are on the crystal's structure and ground state.", "In our tests on compounds of Rh, Ir, Pd, Pt or Au with oxygen or a halogen, the gap in r²SCAN was typically 30 to 50% narrower than HSE06's, which may itself be too wide."], "caution": "Some of these results are doubtful; see the notes after them.", "values": {"net_doping_per_cm3": [1e+18, 1e+19, 1e+20, 1e+21], "seebeck_coefficient_microvolt_per_K": {"300 K": [657, 459, 265, 101], "600 K": [745, 547, 350, 163], "900 K": [763, 589, 391, 196]}, "seebeck_coefficient_with_scattering_by_density_of_states_microvolt_per_K": {"300 K": [605, 408, 216, 60], "600 K": [690, 491, 294, 110], "900 K": [711, 537, 339, 146]}, "seebeck_coefficient_by_axis_microvolt_per_K": {"a": {"300 K": [652, 454, 260, 94], "600 K": [732, 534, 337, 147], "900 K": [727, 573, 376, 180]}, "b": {"300 K": [659, 461, 267, 103], "600 K": [750, 552, 355, 169], "900 K": [790, 595, 397, 203]}, "c": {"300 K": [658, 460, 266, 102], "600 K": [746, 548, 350, 163], "900 K": [744, 588, 390, 195]}}, "conductivity_over_relaxation_time_1e18_per_ohm_m_s": {"300 K": [0.013, 0.13, 1.2, 12], "600 K": [0.011, 0.11, 1.1, 10], "900 K": [0.009, 0.088, 0.88, 8.1]}, "conductivity_over_relaxation_time_by_axis_1e18_per_ohm_m_s": {"a": {"300 K": [0.0075, 0.075, 0.74, 6.5], "600 K": [0.0061, 0.061, 0.6, 5.3], "900 K": [0.0048, 0.046, 0.46, 4.0]}, "b": {"300 K": [0.017, 0.17, 1.7, 16], "600 K": [0.015, 0.15, 1.5, 14], "900 K": [0.013, 0.13, 1.3, 12]}, "c": {"300 K": [0.013, 0.13, 1.3, 12], "600 K": [0.011, 0.11, 1.1, 10], "900 K": [0.0093, 0.091, 0.9, 8.3]}}, "undoped_seebeck_coefficient_microvolt_per_K": {"900 K": -242}, "undoped_seebeck_coefficient_with_scattering_by_density_of_states_microvolt_per_K": {"900 K": -266}, "undoped_seebeck_coefficient_by_axis_microvolt_per_K": {"a": {"900 K": -520}, "b": {"900 K": 675}, "c": {"900 K": -490}}, "undoped_conductivity_over_relaxation_time_1e18_per_ohm_m_s": {"900 K": 0.002}, "undoped_conductivity_over_relaxation_time_by_axis_1e18_per_ohm_m_s": {"a": {"900 K": 0.0017}, "b": {"900 K": 0.0013}, "c": {"900 K": 0.0031}}, "undoped_carriers_of_each_sign_per_cm3": {"900 K": 8.6e+16}, "fermi_level_below_the_valence_band_top_eV": {"300 K": [-0.13, -0.07, -0.01, 0.09], "600 K": [-0.32, -0.2, -0.08, 0.06], "900 K": [-0.54, -0.36, -0.18, 0.01]}, "conductivity_mass_in_electron_masses": {"300 K": [2.2, 2.2, 2.3, 2.5], "600 K": [2.6, 2.6, 2.6, 2.8], "900 K": [3.2, 3.2, 3.2, 3.5]}, "seebeck_mass_in_electron_masses": {"300 K": [3.5, 3.5, 3.6, 3.7], "600 K": [3.5, 3.5, 3.5, 3.5], "900 K": [3.2, 3.2, 3.2, 3.1]}, "highest_power_factor_over_relaxation_time_1e10_W_per_m_K2_s": {"300 K": 12, "600 K": 27, "900 K": 31}, "doping_at_that_power_factor_per_cm3": {"300 K": 5e+20, "600 K": 1e+21, "900 K": 1e+21}, "seebeck_coefficient_at_that_power_factor_microvolt_per_K": {"300 K": 138, "600 K": 166, "900 K": 196}, "gap_of_these_bands_eV": 1.46}, "structure": {"cell": {"a": 5.736, "b": 9.49, "c": 3.226}, "sites": [["Ca", "4g", 0.0781, 0.3154, 0], ["Pt", "2b", 0, 0, 0.5], ["O", "4g", 0.2127, 0.048, 0], ["O", "4h", 0.137, 0.8026, 0.5]], "relaxed_in": "r²SCAN", "starting_structure": "a calculated one from the Open Quantum Materials Database"}, "ground_state": {"method": "r²SCAN", "program": "dft", "energy_above_hull_meV_per_atom": 0, "magnetic_order": "none"}, "notes_on_the_results": {"notes": ["The undoped crystal's own electrons and holes change the coefficient by 10 μV/K or more up to 10¹⁸ per cm³ at 900 K, and the second set's often at heavier doping and lower temperature too. Those values hang on the gap, and on giving electrons and holes the same relaxation time. r²SCAN usually makes a gap too narrow. HSE06 gives these bands a gap of 2.85 eV.", "The bands have a gap of 1.46 eV, against a gap of 1.41 eV without spin–orbit coupling.", "Within 0.3 eV of their top, the valence bands have maxima at Γ (one valley), at the zone-boundary point k = (0, 0, 0.5) (one valley) and at the zone-boundary point k = (0.5, 0, 0) (one valley, 0.29 eV lower). Here k is in the reciprocal axes of the conventional cell. Valleys with a barrier of under 15 meV between them count as one. Where two bands cross, the interpolation can make the crossing look like a valley.", "The sums count the calculated bands' states within 1.2 eV of the band edges, with BoltzTraP2's limit on the Fermi function's argument (fd._FD_XMAX) set to 60. For the second set, our script finds the mean squared velocity at each energy in bins of 0.005 meV, on up to eight randomly shifted k-meshes.", "BoltzTraP2 interpolated the bands from 586 k-points that symmetry leaves distinct, and misses further points near the edges by about 1 meV. The crystal's lattice planes lie up to 9.5 Å apart, so each k-point near a band edge was put on a line of 12 across the zone, at right angles to those planes. As a check, the sums were repeated with lines of half as many, and with a Fourier series that is smoother from one line to the next, each time with other random shifts. That changes the given tables of Seebeck coefficients and conductivities by 3% or less, with a coefficient's size taken as at least 86 μV/K and at most 500.", "The undoped values hang on the gap, and the coefficient above all on the assumption that electrons and holes have the same relaxation time. At 900 K they hold only for a perfect crystal, since a real one's defects can outnumber so few carriers. At 300 and 600 K so few carriers cross the gap that they aren't given.", "The highest power factor is sought among the dopings of 10¹⁷ to 10²¹ per cm³ that give the coefficient the carriers' own sign, and leave the Fermi level within 0.5 eV of the gap. At 900 K it is still rising at one of those limits."]}, "run_times": {"this_property": ["r²SCAN+SOC single point with band energies, 3 runs (14 atoms, 60 k-points): from 17 s (bands at 48 k-points) to 35 s (bands at 174 k-points) on 16 vCPUs (AMD EPYC), summing to 75 s.", "r²SCAN+SOC single point with band energies, 2 runs (14 atoms, 60 k-points): 47 s (bands at 176 k-points) and 74 s (bands at 175 k-points) on 16 vCPUs (Intel Xeon).", "BoltzTraP2, band interpolation and Boltzmann transport, 3 runs (14 atoms, 6 bands): from 11 s (356 irreducible k-points) to 13 s (586 irreducible k-points) on 4 vCPUs (AMD EPYC), summing to 35 s.", "BoltzTraP2, band interpolation and search for valleys (14 atoms, 6 bands, 241 irreducible k-points): 3 s on 4 vCPUs (Intel Xeon).", "Together these used 55 vCPU-minutes."]}}